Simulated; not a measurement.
{"formula": "MgMn2O4", "space_group": "I4_1/a", "property": "effective masses", "method": {"name": "r²SCAN+U without spin–orbit coupling or phonons, as the bare bands' conductivity masses, averaged over each edge's carriers at 300 K", "program": "The DFT code and BoltzTraP2 26.3.1", "known_error": "We have no test on magnets, whose masses depend strongly on the functional and the U."}, "notes": ["A carrier's mass is the harmonic mean over directions.", "The distance to the next band is the least at one k-point, among the states within 0.1 eV of the edge.", "The moments are held in their order, which a real crystal may have lost at 300 K. Another order, even of nearly the same energy, can halve or double a heavy mass.", "These masses can depend strongly on the U, and with the same U two codes differed by a quarter in one of our tests. Real carriers in such a crystal may hop as small polarons, which are left out.", "Coordinates of k are in the reciprocal axes of the conventional cell.", "The remaining notes are on the crystal's structure and ground state.", "In our tests on oxides, the gap in r²SCAN with a U missed measured ones by 0.5 eV on average, and was about as often too wide as too narrow.", "r²SCAN+U can choose the wrong magnetic order, or give one to a crystal that really has none."], "caution": "Some of these results are doubtful; see the notes after them.", "values": {"electron_mass_mₑ": 1.7, "electron_masses_by_direction_mₑ": {"in the ab plane": 1.6, "along c": 1.8}, "electron_density_of_states_mass_mₑ": 2.7, "effective_density_of_conduction_states_at_300_K_per_cm3": 1.1e+20, "conduction_bottom_at": "near k = (0.1, 0.14, 0.95)", "distance_to_the_next_conduction_band_of_its_spin_eV": 0.22, "hole_mass_mₑ": 2.5, "hole_masses_by_direction_mₑ": {"in the ab plane": 1.8, "along c": 11}, "hole_density_of_states_mass_mₑ": 9.5, "effective_density_of_valence_states_at_300_K_per_cm3": 7.4e+20, "valence_top_at": "near k = (0.07, 0.41, 0)", "distance_to_the_next_valence_band_of_its_spin_eV": 0.06}, "structure": {"origin_choice": 2, "cell": {"a": 6.098, "c": 8.138}, "sites": [["Mg", "4a", 0, 0.25, 0.125], ["Mn", "8d", 0, 0, 0.5], ["O", "16f", 0.0294, 0.0146, 0.7343]], "relaxed_in": "r²SCAN+U (U = 1.7 eV on Mn)", "starting_structure": "a calculated one from the Materials Project"}, "ground_state": {"method": "r²SCAN+U", "program": "dft", "energy_above_hull_meV_per_atom": 18, "magnetic_order": "antiferromagnetic"}, "notes_on_the_results": {"notes": ["The valence band comes within 0.02 eV of its top at a point near k = (0, 0, 0.19) too.", "HSE06 puts the conduction bottom at zone-boundary point k = (0, 0, 1), so the electrons' masses may differ from these.", "HSE06 puts the valence top at Γ, so the holes' masses may differ from these.", "The gap of these bands, 1.35 eV, is well under HSE06's, 2.76, but HSE06 can overstate the gaps of such compounds, so either may be the nearer.", "The remaining notes are on the crystal's structure and ground state.", "The crystal lies 18 meV per atom above another structure of this formula, a measured one (COD 1528844) in space group I4_1/amd.", "In rougher runs, whose k-points may differ, another magnetic order lies only 0.8 meV per Mn below the one that is given, and has a gap in r²SCAN+U that is about 0.4 eV wider."]}, "run_times": {"this_property": ["r²SCAN+U single point with band energies, 6 runs (14 atoms, 288 k-points, spin-polarised): from 11 s (bands at 2 k-points) to 37 s (bands at 320 k-points) on 16 vCPUs (AMD EPYC), summing to 2.4 min.", "BoltzTraP2, band interpolation and Boltzmann transport (14 atoms, 8 bands, 619 irreducible k-points): 10 s on 4 vCPUs (AMD EPYC).", "Together these used 40 vCPU-minutes."]}}